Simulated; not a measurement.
{"formula": "AgCuVO4", "space_group": "Pnma", "property": "band gap", "method": {"name": "HSE06, without phonons or spin–orbit coupling", "program": "dft", "known_error": "In our tests on nine magnetic oxides of copper, HSE06's gap was always wider than the measured one, by 1.4 eV on average."}, "notes": ["Whether the gap is direct is judged in the zone of the magnetic cell, which is twice as large as the crystal's primitive cell and folds its bands.", "Excitations within a partly filled d shell can absorb light far below this gap.", "The remaining notes are on the crystal's structure and ground state.", "r²SCAN binds monovalent Cu in oxides too weakly against divalent Cu and the metal, by about 0.1 eV for each Cu atom in our test against measurement. So it makes Cu₂O unstable against CuO and Cu, though the real one is stable.", "r²SCAN can choose the wrong magnetic order, or give one to a crystal that really has none."], "structure": {"cell": {"a": 9.169, "b": 6.763, "c": 5.381}, "sites": [["Ag", "4c", 0.1385, 0.25, 0.4799], ["Cu", "4a", 0, 0, 0], ["V", "4c", 0.31, 0.25, 0.9369], ["O", "4c", 0.1132, 0.25, 0.9222], ["O", "4c", 0.3716, 0.25, 0.2305], ["O", "8d", 0.1247, 0.5483, 0.2792]], "relaxed_in": "r²SCAN", "starting_structure": "a calculated one from the Materials Project"}, "values": {"band_gap_eV": 2.98, "gap_type": "indirect", "least_direct_gap_eV": 3.01, "sizes_of_the_largest_moments_within_atomic_spheres_μB": {"Cu": 0.75}}, "measured": ["Measured: ordered moment 0.13 μB (for Cu, 0.13 K, neutron powder diffraction)."], "ground_state": {"method": "r²SCAN", "program": "dft", "energy_above_hull_meV_per_atom": 11, "band_gap_eV": 1.12, "magnetic_order": "antiferromagnetic"}, "run_times": {"this_property": ["HSE06 single point with band energies (56 atoms, 8 k-points, bands at 5 k-points, spin-polarised): 3.9 min on 32 vCPUs (AMD EPYC)."]}}